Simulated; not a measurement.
{"formula": "CaVB4", "space_group": "P6/mmm", "property": "plasma frequency and Fermi velocity", "method": {"name": "r²SCAN", "program": "The DFT code and BoltzTraP2 26.3.1", "known_error": "In our tests on 28 metals, its plasma frequencies missed the measured ones by 13% in the median and were mostly too high, most of all in the magnets Fe and FeSn, at 1.7 and 2.6 times the measured."}, "notes": ["BoltzTraP2 interpolated the bands from 300 irreducible k-points. The sums over the Fermi surface are at 300 K, without spin–orbit coupling, averaged over magnetic domains. The plasma frequency is Drude's, unscreened. All electrons are taken to have one mean free path λ, which isn't calculated. Correlations that make electrons heavier are left out.", "These are the figures of the magnetic order that is given, and can change much with that order."], "caution": "The crystal's structure or ground state is in some doubt; see the notes after the results.", "values": {"plasma_frequency_eV": 3.78, "rms_fermi_velocity_1e5_m_per_s": 3.69, "resistivity_times_mean_free_path_1e-16_ohm_m2": 13.8, "lowest_plasma_frequency_eV": 2.53, "highest_plasma_frequency_eV": 4.27, "resistivity_times_mean_free_path_along_best_axis_1e-16_ohm_m2": 11.3, "resistivity_times_mean_free_path_along_worst_axis_1e-16_ohm_m2": 24.6}, "structure": {"cell": {"a": 3.04, "c": 7.225}, "sites": [["Ca", "1a", 0, 0, 0], ["V", "1b", 0, 0, 0.5], ["B", "4h", "1/3", "2/3", 0.2899]], "relaxed_in": "r²SCAN", "starting_structure": "a calculated one from the Open Quantum Materials Database"}, "ground_state": {"method": "r²SCAN", "program": "dft", "energy_above_hull_meV_per_atom": 81, "magnetic_order": "antiferromagnetic", "kind_of_order_is_decided_in_this_method": false}, "notes_on_the_results": {"notes": ["The plasma frequency is 4.27 eV in the ab plane and 2.53 along c, with a root mean square of 3.78. On their own k-mesh, these sums have 0.39 states per eV and atom at the Fermi level.", "The resistivity times λ is 11.3 × 10⁻¹⁶ Ω m² in the ab plane and 24.6 along c, with a harmonic mean of 13.8.", "The remaining notes are on the crystal's structure and ground state.", "The magnetic order is undecided, since the lowest states are too close to rank with confidence. Only some starts reach its moments, and DFT often gives such a metal moments that the real one lacks, so this one's may not be real."]}, "run_times": {"this_property": ["r²SCAN single point with band energies, 3 runs (12 atoms, 896 k-points, spin-polarised): from 15 s (bands at 120 k-points) to 19 s (bands at 320 k-points) on 16 vCPUs (AMD EPYC), summing to 52 s.", "BoltzTraP2, band interpolation and Boltzmann transport, 2 runs (12 atoms, 12 bands): 6 s (120 irreducible k-points) and 6 s (300 irreducible k-points) on 4 vCPUs (Intel Xeon).", "Together these used 15 vCPU-minutes."]}}